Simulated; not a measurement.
{"formula": "Ti3CS", "space_group": "Cmcm", "property": "electric field gradients and quadrupole couplings", "method": {"name": "r²SCAN", "program": "dft", "known_error": "In our tests on 74 crystals, 83 quadrupole couplings of various elements lay typically 10% from the measured ones, and within 25% four times in five, though small ones can be far off."}, "notes": ["The gradients are for atoms at rest. Vzz is the tensor's principal value of largest size. A coupling is the size of eQVzz/h, for the isotope's tabulated quadrupole moment Q (Stone, IAEA, INDC(NDS)-0833, 2021). A site's number counts its element's sites in the structure's order."], "caution": "Some of these results are doubtful; see the notes after them.", "structure": {"cell": {"a": 3.179, "b": 10.311, "c": 7.875}, "sites": [["Ti", "4c", 0, 0.0644, 0.25], ["Ti", "8f", 0, 0.3681, 0.06], ["C", "4a", 0, 0, 0], ["S", "4c", 0, 0.7414, 0.25]], "relaxed_in": "r²SCAN", "starting_structure": "a calculated one from the Alexandria database"}, "values": {"sites": {"Ti1": {"Vzz_1e21_V_per_m2": -8.53, "asymmetry": 0.26, "Vzz_axis": "along c", "isotope": "49Ti", "quadrupole_coupling_size_MHz": 50.9, "highest_NQR_line_MHz": 10.8}, "Ti2": {"Vzz_1e21_V_per_m2": 2.76, "asymmetry": 0.13, "Vzz_axis": "at 82° to its shortest bond (to C)", "isotope": "49Ti", "quadrupole_coupling_size_MHz": 16.5, "highest_NQR_line_MHz": 3.52}, "C": {"Vzz_1e21_V_per_m2": -0.61, "asymmetry": 0.2}, "S": {"Vzz_1e21_V_per_m2": 3.82, "asymmetry": 0.66, "isotope": "33S", "quadrupole_coupling_size_MHz": 6.42, "highest_NQR_line_MHz": 3.44}}}, "ground_state": {"method": "r²SCAN", "program": "dft", "energy_above_hull_meV_per_atom": 0, "magnetic_order": "none"}, "notes_on_the_results": {"notes": ["At C and S, a coarser mesh of k-points may change the gradient by up to a quarter, or by 0.04 × 10²¹ V/m² where it is small."]}, "run_times": {"this_property": ["r²SCAN single point with electric field gradients, 2 runs (10 atoms): 13 s (1,470 k-points) and 21 s (3,456 k-points) on 16 vCPUs (AMD EPYC)."]}}